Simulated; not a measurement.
{"formula": "Ti5MnRu4", "space_group": "P4/mmm", "property": "optical response and colour of a metal", "method": {"name": "r²SCAN", "program": "dft", "known_error": "In our tests on 21 metals, its reflectance near 633 nm missed the measured one by 4 percentage points in the median, but by 19 to 28 in copper, TiN and AuAl₂, and in an earlier test by 38 in VN."}, "notes": ["The spectrum is that of independent particles, without local fields or spin–orbit coupling. The free electrons' damping isn't calculated, but taken as 0.1 eV. The transitions between bands are smeared by 0.1 eV, and their lifetimes, which would smooth peaks and dips, are left out.", "A reflectance is a flat surface's at normal incidence, and the colour is that of its mirror reflection in daylight. They and ε are means over polarisations. The film is free-standing and has that mean ε, and the sunlight is AM1.5G. The sphere is far smaller than the wavelength, and a value for a range is a mean over photon energy.", "These are the figures of the magnetic order that is given, and can change much with that order. The plasma energy and colour can be far off if the moments are false.", "The lowest plasmon is taken as the first energy at which ε₁ rises through zero with an ε₂ under 2, or under 5 if that zero is sharp. The strongest peak of energy loss can lie far higher. Over 8 eV ε₁ often grazes zero, so the plasmon can be many eV wide, and another zero could have counted. Its energy hasn't been tested against measurement.", "The remaining notes are on the crystal's structure and ground state.", "r²SCAN can give a metal moments that are too large, or that the real one lacks, and can choose the wrong order."], "caution": "The crystal's structure or ground state is in some doubt; see the notes after the results.", "structure": {"cell": {"a": 3.053, "c": 15.287}, "sites": [["Ti", "1a", 0, 0, 0], ["Ti", "2g", 0, 0, 0.2018], ["Ti", "2g", 0, 0, 0.4027], ["Mn", "1d", 0.5, 0.5, 0.5], ["Ru", "2h", 0.5, 0.5, 0.1004], ["Ru", "2h", 0.5, 0.5, 0.3012]], "relaxed_in": "r²SCAN", "starting_structure": "a calculated one from the Open Quantum Materials Database"}, "values": {"unscreened_plasma_energy_of_free_electrons_eV": 4.25, "least_unscreened_plasma_energy_over_polarisations_eV": 3.57, "polarisation_of_plasmon_and_onset": "across c", "lowest_plasmon_eV": 10.81, "interband_onset_eV": null, "reflectance_percent": {"450 nm": 61, "550 nm": 58, "633 nm": 57, "650 nm": 56}, "permittivity_at_633_nm": {"ε1": 18, "ε2": 32}, "interband_ε2": {"0.5 eV": 28, "0.75 eV": 26, "1 eV": 18, "1.25 eV": 24, "1.5 eV": 26, "2 eV": 33, "3 eV": 28, "5 eV": 13}, "colour_CIELAB": {"L*": 80, "a*": 1, "b*": -2, "C*": 2}, "sunlight_absorbed_by_an_opaque_piece_percent": 43, "daylight_through_a_10_nm_film_percent": 12, "width_of_hyperbolic_range_eV": 0.0, "absorption_of_a_small_sphere_in_water_um2_per_um3": {"400 to 700 nm": 7.1, "700 to 1350 nm": 3.3}, "mean_interband_ε2_from_800_to_2500_nm": 24}, "ground_state": {"method": "r²SCAN", "program": "dft", "energy_above_hull_meV_per_atom": 5, "magnetic_order": "ferromagnetic", "kind_of_order_is_decided_in_this_method": false}, "notes_on_the_results": {"notes": ["The free electrons' plasma energy is 4.25 eV (4.6 across c and 3.6 along c). The plasmon is given for light polarised across c, where the crystal conducts best. That polarisation's ε₁ first rises through zero at 0.90 eV, but with an ε₂ of 20 that is too damped to count as a plasmon. The lowest zero that is sharp, or has little loss, is the plasmon at 10.81 eV.", "Up to 8 eV, the mean ε₂ of the transitions between bands has a local peak of 35 at 2.7 eV. For light polarised across c, the ε₂ of the transitions between bands is already over 1 at 0.3 eV, the lowest energy that is looked at, so no onset is given. A clear window, in which it stays under 1 just above the plasmon, is looked for only where the plasmon lies under 5 eV.", "Between 0.5 and 5 eV, a small sphere of it in water absorbs with its most prominent peak at 0.92 eV, where its cross-section for each volume is 4.1 μm² per μm³ and ε is 1.4 + 19i for the polarisation that absorbs most. By 5 eV that cross-section has risen further, to 32. The sphere's plasmon needs ε₁ near −3.5 and a small ε₂.", "From 3.02 eV to 3.53 eV, ε₁ is negative for one polarisation and positive for another, and that is the widest of several such stretches. But to count as hyperbolic it has to be larger in size than ε₂ in both, and no such range is 0.05 eV wide. Within that stretch it comes nearest at 3.28 eV, where ε is 1.2 + 26i across c and −0.99 + 25i along c.", "The remaining notes are on the crystal's structure and ground state.", "The magnetic order is undecided, since the lowest states are too close to rank with confidence."]}, "run_times": {"this_property": ["r²SCAN single point with independent-particle optics (10 atoms, 676 k-points, 338-point k-mesh for the optics, 167 bands, k·p interpolation between the k-points, spin-polarised): 92 s on 16 vCPUs (AMD EPYC)."]}}